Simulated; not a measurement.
{"formula": "Cu2ZnGeSe4", "space_group": "I-42m", "property": "relaxed structure and ground state", "method": {"name": "HSEsol", "program": "dft", "in_general": "The crystal is relaxed with density functional theory in a plane-wave PAW code, using HSEsol, a hybrid of PBEsol with a quarter of exact exchange at short range, with spin. DFT starts from a learned potential's guess (PET-MAD or PET-OMat) where that lies near the starting structure, and from the starting structure too where the guess goes far. A few collinear magnetic orders are tried wherever a moment survives, and the relaxation keeps the starting symmetry unless such an order lowers it. All this is at 0 K, for perfectly ordered crystals, without zero-point energy, spin–orbit coupling, a Hubbard U or long-range dispersion forces. Here r²SCAN relaxes each crystal first and searches its magnetic orders. HSEsol then relaxes it again on a coarser k-mesh, and its energy is corrected to the usual mesh by the change that r²SCAN shows between the two. In HSE06, where we tested it, that leaves an error of about 2 meV per atom in an insulator, and up to 20 in a metal. Where both functionals give a crystal no moments and a gap of over 0.15 eV, and r²SCAN shows that the coarser mesh displaces its structure, that is corrected in the same way.", "caveats": ["HSEsol keeps HSE06's screening length, which HSE06's authors chose partly by its agreement with 13 solids' measured band gaps, and this crystal may have been among them."]}, "values": {"volume_Å3_per_atom": 21.3, "density_g_per_cm3": 5.66, "formation_energy_eV_per_atom": -0.491, "band_gap_eV": 0.9, "least_direct_gap_eV": 0.9, "magnetic_order": "none"}, "structure": {"cell": {"a": 5.534, "c": 11.127}, "sites": [["Cu", "4d", 0, 0.5, 0.25], ["Zn", "2a", 0, 0, 0], ["Ge", "2b", 0, 0, 0.5], ["Se", "8i", 0.2431, 0.2431, 0.3723]], "relaxed_in": "HSEsol", "starting_structure": "a calculated one from the Materials Project", "before_relaxation": {"space_group": "I-42m", "cell": {"a": 5.653, "c": 11.291}, "sites": [["Cu", "4d", 0, 0.5, 0.25], ["Zn", "2a", 0, 0, 0], ["Ge", "2b", 0, 0, 0.5], ["Se", "8i", 0.2456, 0.2456, 0.3699]]}}, "notes_on_the_results": {"notes": ["Relaxed Cu₂ZnGeSe₄: space group I-42m, 8 atoms in the primitive cell, 21.30 Å³ per atom, 5.66 g/cm³", "Neighbours: Cu has 4 Se at 2.38 Å [CuSe₄ tetrahedron]. Zn has 4 Se at 2.46 Å [ZnSe₄ tetrahedron]. Ge has 4 Se at 2.38 Å [GeSe₄ tetrahedron]. Se has 1 Ge at 2.38 Å, 2 Cu at 2.38 Å and 1 Zn at 2.46 Å. The shortest Cu–Cu distance is 3.91 Å, Zn–Ge 3.91 Å, Cu–Zn 3.92 Å and Cu–Ge 3.92 Å.", "Formation energy: −0.491 eV per atom, from fcc Cu (space group Fm-3m), hcp Zn (space group P6_3/mmc), Ge (space group Fd-3m) and trigonal Se (space group P3_121).", "Magnetism: no moments. No lower state with moments came from a search in r²SCAN, or from a start with high spins in HSEsol.", "r²SCAN had relaxed the crystal to 21.77 Å³ per atom.", "Band gap (HSEsol): 0.90 eV, direct, at Γ. On this structure r²SCAN's gap is 0.25 eV, and direct."]}, "run_times": {"this_calculation": ["r²SCAN single point, 7 runs (8 atoms): from 7 s (200 k-points, light settings) to 27 s (600 k-points) on 4 vCPUs, summing to 99 s.", "r²SCAN relaxation (8 atoms, 245 k-points, 4 steps): 13 s on 4 vCPUs (AMD EPYC).", "HSEsol single point, 5 runs (8 atoms): from 73 s (5×5×5 k-mesh) to 2.0 min (75 k-points) on 16 vCPUs, summing to 8.7 min.", "PBEsol+U single point (8 atoms, 16 k-points, spin-polarised): 7 s on 4 vCPUs (Intel Xeon 6975P-C).", "HSEsol relaxation (8 atoms, 75 k-points, 4 steps): 2.5 min on 16 vCPUs (AMD EPYC).", "r²SCAN single point with band energies, 3 runs (8 atoms, 147 k-points): from 8 s (bands at 3 k-points) to 21 s (bands at 90 k-points) on 4 vCPUs (AMD EPYC), summing to 38 s.", "HSEsol single point with band energies, 2 runs (8 atoms, 5×5×5 k-mesh): 64 s (bands at 1 k-point) and 68 s (bands at 3 k-points) on 16 vCPUs (AMD EPYC).", "Together these used 3.7 vCPU-hours."]}}